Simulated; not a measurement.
{"formula": "As2O5", "space_group": "P4_12_12", "property": "point defect", "of": {"defect": "W on As's site", "site": ["As", "4a", 0.0978, 0.0978, 0]}, "method": {"name": "r²SCAN supercell at one k-point, searched from several starting structures in PBEsol, relaxed in VASP, given its energies by single points in our DFT code, corrected for its size, and set against HSE06's band edges", "program": "VASP 6.6.1 for the supercells' structures, with our DFT code for their energies, our DFT code for the band edges and the permittivity, and pydefect 0.10.1 for the correction", "known_error": "Twenty donors' levels were 0.15 eV from measured ones on average, but the seven deeper than 0.1 eV were 0.4 off and the worst 1.4; formation energies were 0.5 eV off for Schottky and Frenkel pairs, nearly all in halides, and a like calculation of neutral oxygen vacancies was 0.8 eV off. All those tests but the oxygen vacancies' had VASP's energies for the supercells, and not our DFT code's. The cells weren't relaxed again in our DFT code, which would usually change the energies only slightly. A capture's relaxation and emission peak are more sensitive to that."}, "notes": ["Charges from +1 to −1 were calculated, in a supercell of 84 atoms whose images lie 9.8 Å apart. There, at one mean-value k-point, away from Γ, VASP relaxed twelve defect structures with PBEsol, and then, with r²SCAN, the best at each charge that the defect held. A relaxation stops, often at its first step in the second functional, once it is predicted to gain under 4 meV more in the first or 8 meV in the second, and that gain is counted. One that runs out of steps may have up to 50 meV left. The size correction (after Kumagai and Oba) uses a static permittivity of 8.1 to 10.7 by axis. Of two sites it is on the one that is lowest at a charge of +1, by 0.63 eV in PBEsol. Its other charges were started only there, and on another site its levels may differ.", "Spin–orbit coupling is left out, though it is strong in the 5d shell of W, so any level or spin that involves that shell is less sure.", "The remaining notes are on the crystal's structure and ground state.", "A measured crystal that otherwise matches it is reported with a distortion to a lower symmetry, which the calculated one lacks.", "The gap in r²SCAN is typically 20 to 30% too narrow, by our tests."], "caution": "Some of these results are doubtful; see the notes after them.", "structure": {"cell": {"a": 8.609, "c": 4.634}, "sites": [["As", "4a", 0.0978, 0.0978, 0], ["As", "4a", 0.7159, 0.7159, 0], ["O", "4a", 0.4444, 0.4444, 0], ["O", "8b", 0.0244, 0.7552, 0.6742], ["O", "8b", 0.1554, 0.264, 0.7692]], "relaxed_in": "r²SCAN", "starting_structure": "a measured one from the Crystallography Open Database"}, "values": {"host_band_gap_eV": 3.69, "stable_charges": [1, 0], "further_charges_may_be_stable": true, "transition_levels": [{"charges": "+1/0", "above_valence_band_eV": 2.85, "below_conduction_band_eV": 0.83, "kind": "electron localised at the defect"}], "formation_energy_with_fermi_level_at_valence_band_top_eV": {"+1": -1.86, "0": 0.99}, "formation_energy_with_fermi_level_in_mid_gap_eV": -0.02, "growth_for_these_energies": {"chemical_potentials_from_elements_at_0_K_eV": {"W": -6.15, "As": -1.65}, "in_equilibrium_with": ["solid AsO₂ from the Materials Project", "solid WO₃ from the Materials Project"]}, "unpaired_electrons": {"+1": 0, "0": 1}, "capture_of_a_carrier": {"charge_before": 0, "captures": "hole", "zero_phonon_line_eV": 2.85, "relaxation_energy_eV": 0.79, "mean_phonon_energy_meV": 92, "huang_rhys_factor": 8.6, "classical_barrier_to_nonradiative_capture_eV": 1.34, "emission_peak_if_radiative_eV": 2.06, "emission_width_at_300_K_eV": 0.65}}, "ground_state": {"method": "r²SCAN", "program": "our DFT code", "energy_above_hull_meV_per_atom": 0, "magnetic_order": "none"}, "notes_on_the_results": {"notes": ["Aligned by the mean electrostatic potential, HSE06's valence-band top lies 0.91 eV below r²SCAN's, and its conduction-band bottom 0.38 eV above r²SCAN's, whose gap is 2.39 eV with the supercell's settings. Unless it is said below, a deep level stays put while those edges move, so its depth changes by that edge's shift.", "The formation energies and levels are from single points in our DFT code with r²SCAN, at the same k-point, on the structures that VASP relaxed: the perfect cell's and the defect's at charges of +1 and −1, and also as the trapped electron distorts it. The elements' energies are our DFT code's too, as the chemical potentials are. The structures, the spins, the orbitals that decide which states count and the relaxation that follows a capture are VASP's. So are r²SCAN's own gap and band edges above, and the energy by which the perfect crystal traps a carrier, which therefore compares only roughly with the energies here.", "At the level (+1/0) the electron is localised on a single W (one with 6 O neighbours). Its energy is taken from the orbital that it fills, in the distorted cell with that orbital empty, since r²SCAN would spread it out, and moves with the conduction-band bottom from r²SCAN to HSE06. It isn't known whether the defect can turn negative, since no starting structure put a second electron into the first one's distortion.", "At a charge of +1, it has 6 O at 1.85 to 1.92 Å, where As had 6 O at 1.79 to 1.85 Å. At a charge of 0 the defect has the localised electron. 69% of its orbital is on one W. The W's 6 bonds to O, of 1.85 to 1.92 Å, lengthen by between 0.02 and 0.05 Å.", "By these energies the crystal can't form from O₂ at 1000 K and 1 bar (−1.10 eV for O), so the growth that needs the least of that gas is taken, whether or not it is the best.", "At a charge of 0 the defect can capture a hole from the valence-band top, which frees 2.85 eV. The atoms then move, by 1.9 amu^½ Å in mass-weighted distance, and give 0.79 eV to phonons, so the emission peaks at 2.06 eV. Of that relaxation, 0.36 eV is the correction for the cell's size, mostly for the ions' polarisation beyond it. The motion and its forces are only those within the cell. By the forces that set off that motion, the phonons' mean energy is 92 meV, and so the Huang–Rhys factor is 8.6. That makes the band 0.63 eV wide at half its height in the cold, and 0.65 eV at 300 K. The two states' parabolas cross 1.3 eV up, which is the classical barrier to capture without light. Any error in HSE06's gap passes into these energies. Stiff modes rule the phonons' mean energy, so the Huang–Rhys factor is a lower bound. This isn't the light of a transition within W's own d or f shells, which wasn't calculated. The hole is taken from its band's edge, though by this method it first traps itself in this crystal, by 0.80 eV, which would lower the zero-phonon line by as much. In our tests in GaN, this method's emission peaks were 0.15 to 0.9 eV too low.", "Where W has a partly filled d or f shell, its levels are less sure, since r²SCAN misplaces such a shell. At a charge of −1 the extra electrons spread widely from each of the search's usual starting structures that settled in PBEsol, whose conduction band lies too low. So four distorted starting structures were relaxed again at a k-point where that band lies 0.88 eV higher. The lowest structure that kept those electrons localised was relaxed in r²SCAN at the usual k-point, and kept them there too.", "With the Fermi level at the valence-band top, the formation energy is 5.69 eV at a charge of −1. By these runs that charge is never stable, and in a larger cell the defect may not keep it.", "With the Fermi level less than 1.86 eV above the valence-band top its energy is below zero, so it would form until it had pushed the Fermi level back.", "Only the nearest neighbours are listed, so longer bonds may be left out. HSE06 often makes so wide a gap too narrow, by a few tenths of an eV or, in the widest, by over 2 eV, so levels may lie further from one edge or both than is given, and one just inside the true gap may be missed. The edges' error also passes into the formation energies of charged states, and of those with a shallow or localised carrier."]}, "run_times": {"this_property": ["Our DFT code, r²SCAN single point (28 atoms, 24 k-points): 13 s on 4 vCPUs (AMD EPYC).", "Our DFT code, HSE06 single point (28 atoms, 45 k-points): 75 s on 16 vCPUs (AMD EPYC).", "Our DFT code, r²SCAN single point with band energies (28 atoms, 64 k-points, bands at 4 k-points): 26 s on 4 vCPUs (AMD EPYC).", "Our DFT code, r²SCAN DFPT Γ-point phonons, permittivity and Born charges with their ground state (28 atoms, 54 k-points, further k-points of its own for the field's response): 1.9 min on 16 vCPUs (AMD EPYC).", "pydefect, finite-size charge corrections, 19 runs: 2 to 5 s each on 4 vCPUs (AMD EPYC), summing to 54 s.", "Our DFT code, r²SCAN single point, 4 runs (84 atoms, 1 k-point): from 23 s to 37 s (charged cell) on 4 vCPUs (Intel Xeon), summing to 2.0 min.", "Our DFT code, r²SCAN single point with band energies (28 atoms, 64 k-points, bands at 13 k-points): 48 s on 4 vCPUs (Intel Xeon).", "Its runs, timed or not, include those on the perfect crystal, and any on an element, but not those behind its hull of competing phases."]}}